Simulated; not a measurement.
{"formula": "CaLaMg2Ni", "space_group": "P4/mmm", "property": "plasma frequency and Fermi velocity", "method": {"name": "r²SCAN", "program": "The DFT code and BoltzTraP2 26.3.1", "known_error": "In our tests on 28 metals, its plasma frequencies missed the measured ones by 13% in the median and were mostly too high, most of all in the magnets Fe and FeSn, at 1.7 and 2.6 times the measured."}, "notes": ["BoltzTraP2 interpolated the bands from 945 irreducible k-points. The sums over the Fermi surface are at 300 K, without spin–orbit coupling. The plasma frequency is Drude's, unscreened. All electrons are taken to have one mean free path λ, which isn't calculated. Correlations that make electrons heavier are left out."], "values": {"plasma_frequency_eV": 3.42, "rms_fermi_velocity_1e5_m_per_s": 4.99, "resistivity_times_mean_free_path_1e-16_ohm_m2": 21.8, "lowest_plasma_frequency_eV": 2.9, "highest_plasma_frequency_eV": 4.27, "resistivity_times_mean_free_path_along_best_axis_1e-16_ohm_m2": 14.2, "resistivity_times_mean_free_path_along_worst_axis_1e-16_ohm_m2": 29.8}, "structure": {"cell": {"a": 5.214, "c": 5.045}, "sites": [["Ca", "1a", 0, 0, 0], ["La", "1c", 0.5, 0.5, 0], ["Mg", "2e", 0, 0.5, 0.5], ["Ni", "1d", 0.5, 0.5, 0.5]], "relaxed_in": "r²SCAN", "starting_structure": "a calculated one from the Alexandria database"}, "ground_state": {"method": "r²SCAN", "program": "dft", "energy_above_hull_meV_per_atom": 56, "magnetic_order": "none"}, "notes_on_the_results": {"notes": ["The plasma frequency is 2.90 eV in the ab plane and 4.27 along c, with a root mean square of 3.42. On their own k-mesh, these sums have 0.49 states per eV and atom at the Fermi level.", "The resistivity times λ is 29.8 × 10⁻¹⁶ Ω m² in the ab plane and 14.2 along c, with a harmonic mean of 21.8."]}, "run_times": {"this_property": ["r²SCAN single point with band energies, 2 runs (5 atoms, 320 k-points): 8 s (bands at 150 k-points) and 9 s (bands at 70 k-points) on 4 vCPUs (AMD EPYC).", "r²SCAN single point with band energies, 5 runs (5 atoms, 320 k-points): from 7 s to 13 s (both of those: bands at 320 k-points) on 16 vCPUs (AMD EPYC), summing to 47 s.", "BoltzTraP2, band interpolation and Boltzmann transport, 4 runs (5 atoms, 5 bands): from 3 s (70 irreducible k-points) to 7 s (945 irreducible k-points) on 4 vCPUs (Intel Xeon), summing to 18 s.", "Together these used 15 vCPU-minutes."]}}